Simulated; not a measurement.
{"formula": "Ag2CuAsO4", "space_group": "P1", "property": "quasiparticle band gap", "method": {"name": "G₀W₀ from r²SCAN with the DFT code's correction for the incomplete basis, without phonons or spin–orbit coupling, but for the values that name the coupling", "program": "The DFT code, with the basis correction from", "known_error": "In our tests on 40 compounds of Cu, G₀W₀ from r²SCAN with the basis correction and the self-energy's diagonal alone missed 26 measured band gaps by 0.3 eV on average (by 14% in the median) and by 0.8 at worst, and was too wide in 6 and too narrow in 20. It lay from 0.19 eV below to 0.78 eV above the 14 measured optical gaps, which excitons can lower, and differed from them by 7% in the median. Spin–orbit coupling was included in those tests."}, "notes": ["For the gap with spin–orbit coupling, each band edge is moved as the coupling moves it in r²SCAN.", "Coordinates of k are in the reciprocal axes of the conventional cell.", "The remaining notes are on the crystal's structure and ground state.", "r²SCAN binds monovalent Cu in oxides too weakly against divalent Cu and the metal, by about 0.1 eV for each Cu atom in our test against measurement. So it makes Cu₂O unstable against CuO and Cu, though the real one is stable."], "structure": {"cell": {"a": 4.998, "b": 5.058, "c": 5.294, "alpha": 63.7, "beta": 64.95, "gamma": 85.22}, "sites": [["Ag", "1a", 0, 0, 0], ["Ag", "1a", 0.1661, 0.7502, 0.5344], ["Cu", "1a", 0.3814, 0.6061, 0.9755], ["As", "1a", 0.7407, 0.3126, 0.4837], ["O", "1a", 0.0924, 0.2628, 0.2618], ["O", "1a", 0.5272, 0.9908, 0.6308], ["O", "1a", 0.6147, 0.5976, 0.2576], ["O", "1a", 0.753, 0.3794, 0.7667]], "relaxed_in": "r²SCAN", "starting_structure": "a calculated one from the Alexandria database"}, "values": {"band_gap_eV": 0.88, "gap_type": "indirect", "valence_top_at": "zone-boundary point k = (0.5, −0.5, 0)", "conduction_bottom_at": "Γ", "least_direct_gap_eV": 1.49, "least_direct_gap_at": "near k = (−0.01, 0.15, 0.2)", "numerical_error_eV": 0.25, "quasiparticle_weight_at_valence_top": 0.6, "quasiparticle_weight_at_conduction_bottom": 0.64, "gap_between_the_same_states_in_r²SCAN_eV": 0.34, "gap_between_the_same_states_with_bare_exchange_eV": 6.0, "band_gap_with_spin_orbit_eV": 0.85, "valence_top_with_spin_orbit_at": "near k = (0.52, −0.31, 0.15)", "least_direct_gap_with_spin_orbit_eV": 1.47}, "ground_state": {"method": "r²SCAN", "program": "dft", "energy_above_hull_meV_per_atom": 71, "band_gap_eV": 0.32, "magnetic_order": "none"}, "notes_on_the_results": {"notes": ["On 64 k-points, with the screening and the empty bands cut off at 100 eV, G₀W₀'s gap is an unconverged 0.87 eV between the final edge states. Extrapolating the mesh, from 32 and 64 points, changes that by −0.03 eV. The DFT code's own correction for the incomplete basis, taken from two further runs on that finer mesh, one without it and one with it and with the program's own choice of bands and screening cutoff, changes it by +0.04 eV. The numerical error is about ±0.25 eV, mostly from the basis. The basis's share of that error isn't measured for this crystal, but is taken as 40% of the correction, and at least 0.25 eV.", "With a quasiparticle's weight this low, the one-step correction is unreliable.", "The compact d levels of Ag and Cu converge very slowly with the basis in GW, so where they form a band edge, the gap rests on the DFT code's correction for that basis, and may be off by a few tenths of an eV.", "As is usual, this G₀W₀ takes only the self-energy's diagonal, and linearises the quasiparticle equation. The weights Z are from the runs without the basis correction.", "The DFT code gives the quasiparticle levels and their correction for the basis, and our own scripts extrapolate them in k-points and interpolate them onto a denser mesh of k-points."]}, "run_times": {"this_property": ["G₀W₀@r²SCAN quasiparticle energies with their ground state (8 atoms, 32 k-points, 293 bands, 100 eV screening cutoff): 32 s on 4 vCPUs (AMD EPYC).", "G₀W₀@r²SCAN quasiparticle energies with their ground state (8 atoms, 4×4×4 k-mesh, 293 bands, 100 eV screening cutoff): 18 s on 16 vCPUs (AMD EPYC).", "r²SCAN single point with band energies, 2 runs (8 atoms, 216 k-points): 20 s (bands at 3 k-points) and 22 s (bands at 28 k-points) on 4 vCPUs (AMD EPYC).", "G₀W₀@r²SCAN quasiparticle energies without the basis correction, with their ground state (8 atoms, 4×4×4 k-mesh, 293 bands, 100 eV screening cutoff): 2.4 min on 4 vCPUs (Intel Xeon).", "G₀W₀@r²SCAN quasiparticle energies with the basis correction, with their ground state (8 atoms, 4×4×4 k-mesh, 209 bands, 100 eV screening cutoff): 3.0 min on 4 vCPUs (Intel Xeon).", "r²SCAN+SOC single point with band energies (8 atoms, 150 k-points, with a search for the band edges over many further k-points): 21 s on 16 vCPUs (AMD EPYC).", "Together these used 37 vCPU-minutes."]}}